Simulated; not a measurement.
{"material": "CaGe₂ on 4H-SiC(0001)", "family": "contacts to silicon carbide", "design": {"semiconductor": "4H-SiC", "face": "(0001)", "contact": "CaGe2"}, "name": "CaGe₂ on 4H-SiC(0001)", "semiconductor": "4H-SiC", "semiconductor_face": "(0001)", "contact": "CaGe2", "contact_structure": "CaSi₂ type", "contact_space_group": "R-3m", "spin": "none, so any magnetic order is left out", "terminating_element": null, "segregated_element": null, "method": "Periodic cells of alternating semiconductor and contact, each with two interfaces and its own orientation of the contact, which takes the strain. The learned potential PET-MAD chose each cell's endings and arrangement. Our DFT code then relaxed all but the semiconductor's middle in r²SCAN (PAW, 480 eV). A barrier joins r²SCAN's Fermi level to the bulk's HSE06 band edges through the electrostatic potential in that middle, with spin–orbit coupling in the valence edge. It is the named face's, and the interface energy is the mean of that face's and the opposite one's. The interface energy is against the bulk semiconductor and the strained contact, whose strain energy is the learned potential's, at the chemical potentials given, and against the pure element for any added atoms. A relaxation has settled once its forces are under 0.12 eV/Å and the next step promises under 0.03 eV, or once they are under 0.35 eV/Å and two steps have gained under 0.03 eV.", "check_against_measurements": {"summary": "This method failed its comparison with measurements on such contacts. Against 8 published barriers of cleanly laid or reacted contacts on bare 6H-SiC, it was 0.39 eV off (root mean square), and 0.18 eV too high on average. Seven more, on oxygen-covered 3C-SiC, were 0.71 eV too low. Over all 15, the difference between two contacts was 0.51 eV off, which is worse than the 0.41 eV of predicting none, and had the right sign in only 12 of 23 pairs that differ by 0.2 eV or more. Most compounds, and interface energies, are unchecked. The calculated gaps are 0.11 to 0.14 eV under the measured ones in Hara's thesis (Kyoto University). So these values are this method's, and aren't known to be a real contact's.", "properties": {}}, "notes": ["with one cell, the barrier is that of the arrangement found, and another search could give a different one", "on this polar face the barrier is rough, as the potential's slope in the semiconductor's middle is followed in a straight line to the face", "every interface is clean and at 0 K; the search lets the outer 3 to 4 Å of each crystal mix, which for a reactive metal can take up most or all of the contact, as that may be only 11 Å thick", "the search is short and can miss the lowest arrangement, and the barriers have no image lowering or band bending", "the k-mesh is shifted to leave out the zone's centre, so states at a band's very edge aren't sampled; a negative barrier means that the Fermi level lies in the band, and its size is rough", "VASP supplied the band edges' small steps from the k-mesh to the true extrema, and the spin–orbit shift", "the search could add or remove outer atoms, so the element that meets the contact needn't be the one that usually ends this face"], "electron_barrier_eV": 1.0, "hole_barrier_eV": 2.14, "hse06_band_gap_eV": 3.14, "interface_energy_J_per_m2": 1.55, "values_are": "means over the cells", "cells_without_a_result": 0, "barrier_standard_error_eV": 0.27, "barrier_standard_error_is": "from the 0.27 eV by which such a contact's cells usually scatter", "chemical_potentials_against_the_elements_eV": {"Si": -0.36, "C": -0.36, "Ca": -0.83, "Ge": -0.42}, "cells": [{"contact_face": "(0001)", "contact_strains_percent": [1.7, 1.7], "area_angstrom2": 57.4, "formula": "C63Ca13Ge23Si63", "electron_barrier_eV": 1.0, "hole_barrier_eV": 2.14, "interface_energy_J_per_m2": 1.55, "rough_electron_barrier_at_the_opposite_face_eV": 2.65, "k_mesh": [4, 4, 1], "largest_force_eV_per_angstrom": 0.087, "relaxation_settled": true, "thickest_mixed_layer_angstrom": 0.0, "contact_atoms": 36, "contact_atoms_over_3.6_angstrom_from_the_semiconductors": 25, "structure_from_the_learned_potential": {"lattice_angstrom": [[-1.538, 7.991, 0.0], [-6.152, -5.327, 0.0], [2.314, 3.112, 37.622]], "species": ["Ge", "Ge", "Ge", "Ge", "Ge", "Ge", "Ge", "Ge", "Ca", "Ca", "Ca", "Ca", "Ca", "C", "C", "C", "C", "C", "C", "C", "Si", "Si", "Si", "Si", "Si", "Si", "Si", "C", "C", "C", "C", "C", "C", "C", "Si", "Si", "Si", "Si", "Si", "Si", "Si", "C", "C", "C", "C", "C", "C", "C", "Si", "Si", "Si", "Si", "Si", "Si", "Si", "C", "C", "C", "C", "C", "C", "C", "Si", "Si", "Si", "Si", "Si", "Si", "Si", "C", "C", "C", "C", "C", "C", "C", "Si", "Si", "Si", "Si", "Si", "Si", "Si", "C", "C", "C", "C", "C", "C", "C", "Si", "Si", "Si", "Si", "Si", "Si", "Si", "C", "C", "C", "C", "C", "C", "C", "Si", "Si", "Si", "Si", "Si", "Si", "Si", "C", "C", "C", "C", "C", "C", "C", "Si", "Si", "Si", "Si", "Si", "Si", "Si", "C", "C", "C", "C", "C", "C", "C", "Si", "Si", "Si", "Si", "Si", "Si", "Si", "Ge", "Ge", "Ge", "Ge", "Ge", "Ge", "Ge", "Ca", "Ca", "Ca", "Ca", "Ge", "Ge", "Ge", "Ge", "Ge", "Ge", "Ge", "Ge", "Ca", "Ca", "Ca", "Ca"], "cartesian_positions_angstrom": [[-1.542, 0.871, -15.464], [-2.378, 4.917, -15.378], [-5.332, 2.246, -15.394], [-4.61, -1.834, -15.378], [-6.163, 0.002, -14.542], [-2.354, -1.261, -14.325], [-3.0, 2.652, -14.349], [-5.428, -4.069, -14.349], [-4.615, 4.432, -12.425], [-6.037, -1.891, -12.2], [-1.695, 6.17, -12.192], [-4.58, 1.042, -12.198], [-1.541, 0.887, -12.165], [-6.155, -0.003, -10.48], [-3.09, 0.042, -10.423], [-1.498, 2.649, -10.425], [-1.574, 7.959, -10.424], [-3.104, 5.306, -10.404], [-4.589, -2.677, -10.404], [-4.622, 2.691, -10.405], [-4.589, -0.892, -9.809], [-1.557, 4.414, -9.809], [-6.167, 1.798, -9.809], [-3.069, 1.825, -9.782], [-1.592, -0.907, -9.782], [-6.116, -3.588, -9.782], [-4.618, 4.437, -9.725], [-4.618, -0.886, -7.888], [-6.155, 1.769, -7.888], [-1.535, 4.438, -7.888], [-1.55, -0.89, -7.872], [-3.073, 1.782, -7.872], [-6.147, -3.562, -7.872], [-4.615, 4.437, -7.836], [-1.542, 6.213, -7.264], [-6.15, -1.78, -7.264], [-4.614, 0.889, -7.264], [-1.538, 0.886, -7.255], [-3.084, -1.773, -7.242], [-3.069, 3.552, -7.243], [-6.154, 3.541, -7.242], [-1.539, 0.887, -5.349], [-3.073, 3.552, -5.343], [-6.15, -1.777, -5.354], [-1.54, 6.213, -5.354], [-3.079, -1.774, -5.343], [-4.615, 0.889, -5.354], [-6.153, 3.547, -5.342], [-6.153, -3.553, -4.732], [-1.536, 4.438, -4.731], [-4.616, -0.886, -4.731], [-6.154, 1.772, -4.731], [-1.538, -0.888, -4.732], [-3.076, 1.775, -4.732], [-4.614, 4.439, -4.73], [-6.152, -3.552, -2.836], [-1.538, 4.44, -2.836], [-4.614, -0.888, -2.836], [-6.152, 1.776, -2.836], [-1.538, -0.888, -2.836], [-3.076, 1.776, -2.836], [-4.614, 4.44, -2.836], [-4.614, -2.664, -2.205], [-6.152, 0.0, -2.205], [-3.076, 0.0, -2.205], [-4.614, 2.664, -2.205], [0.0, 0.0, -2.205], [-1.538, 2.664, -2.205], [-3.076, 5.327, -2.205], [-4.614, -2.664, -0.312], [-6.152, 0.0, -0.312], [-3.076, 0.0, -0.312], [-4.614, 2.664, -0.312], [0.0, 0.0, -0.312], [-1.538, 2.664, -0.312], [-3.076, 5.327, -0.312], [-6.152, -3.552, 0.312], [-1.538, 4.44, 0.312], [-4.614, -0.888, 0.312], [-6.152, 1.776, 0.312], [-1.538, -0.888, 0.312], [-3.076, 1.776, 0.312], [-4.614, 4.44, 0.312], [-6.152, -3.552, 2.199], [-1.538, 4.44, 2.199], [-4.614, -0.888, 2.199], [-6.152, 1.776, 2.199], [-1.538, -0.888, 2.199], [-3.076, 1.776, 2.199], [-4.614, 4.44, 2.199], [-1.538, 0.888, 2.83], [-3.076, 3.552, 2.83], [-6.152, -1.776, 2.83], [-1.538, 6.215, 2.83], [-3.076, -1.776, 2.83], [-4.614, 0.888, 2.83], [-6.152, 3.552, 2.83], [-1.54, 0.886, 4.727], [-3.072, 3.55, 4.732], [-6.152, -1.77, 4.727], [-1.536, 6.22, 4.732], [-3.078, -1.776, 4.732], [-4.613, 0.889, 4.73], [-6.147, 3.552, 4.727], [-6.151, -3.55, 5.332], [-1.537, 4.445, 5.35], [-4.616, -0.884, 5.352], [-6.147, 1.778, 5.352], [-1.541, -0.889, 5.349], [-3.076, 1.773, 5.352], [-4.609, 4.438, 5.35], [-1.545, -0.89, 7.246], [-4.606, 4.438, 7.246], [-1.538, 4.45, 7.246], [-3.074, 1.769, 7.254], [-6.144, 1.784, 7.253], [-4.622, -0.882, 7.254], [-6.151, -3.549, 7.215], [-4.617, -2.67, 7.844], [-1.543, 8.001, 7.844], [-1.528, 2.667, 7.845], [-4.6, 2.669, 7.886], [-6.16, 0.013, 7.886], [-3.08, -0.01, 7.887], [-3.075, 5.33, 7.884], [-4.622, -2.674, 9.726], [-1.545, 8.007, 9.727], [-1.523, 2.666, 9.727], [-4.578, 2.677, 9.818], [-6.179, 0.028, 9.817], [-3.084, -0.034, 9.819], [-3.076, 5.33, 9.8], [-6.151, -3.548, 10.382], [-3.026, 1.755, 10.38], [-6.156, 1.835, 10.38], [-4.66, -0.916, 10.38], [-1.559, 4.414, 10.422], [-4.628, 4.476, 10.423], [-1.501, -0.889, 10.424], [-6.331, 2.49, 12.692], [-5.132, -1.405, 12.69], [-2.36, 1.579, 12.693], [-1.627, 4.072, 12.861], [-4.881, 4.706, 12.863], [-1.166, -0.786, 12.864], [-4.609, 0.887, 13.568], [-6.151, -3.548, 14.778], [-7.021, 0.5, 15.151], [-3.069, -1.003, 15.152], [-3.746, 3.17, 15.152], [-1.495, 3.537, 17.158], [-4.616, 0.883, 17.24], [-0.779, -0.41, 17.154], [-3.868, -3.135, 17.16], [-3.083, -0.896, 18.279], [-6.142, -3.555, 18.248], [-3.827, 3.103, 18.273], [-6.926, 0.45, 18.278], [-1.549, 3.527, 20.318], [-4.631, 0.922, 20.389], [-0.773, -0.441, 20.287], [-3.806, -3.115, 20.319]]}, "structure_relaxed_in_r2scan": {"lattice_angstrom": [[-1.538, 7.991, 0.0], [-6.152, -5.327, 0.0], [2.303, 3.103, 37.699]], "species": ["Ge", "Ge", "Ge", "Ge", "Ge", "Ge", "Ge", "Ge", "Ca", "Ca", "Ca", "Ca", "Ca", "C", "C", "C", "C", "C", "C", "C", "Si", "Si", "Si", "Si", "Si", "Si", "Si", "C", "C", "C", "C", "C", "C", "C", "Si", "Si", "Si", "Si", "Si", "Si", "Si", "C", "C", "C", "C", "C", "C", "C", "Si", "Si", "Si", "Si", "Si", "Si", "Si", "C", "C", "C", "C", "C", "C", "C", "Si", "Si", "Si", "Si", "Si", "Si", "Si", "C", "C", "C", "C", "C", "C", "C", "Si", "Si", "Si", "Si", "Si", "Si", "Si", "C", "C", "C", "C", "C", "C", "C", "Si", "Si", "Si", "Si", "Si", "Si", "Si", "C", "C", "C", "C", "C", "C", "C", "Si", "Si", "Si", "Si", "Si", "Si", "Si", "C", "C", "C", "C", "C", "C", "C", "Si", "Si", "Si", "Si", "Si", "Si", "Si", "C", "C", "C", "C", "C", "C", "C", "Si", "Si", "Si", "Si", "Si", "Si", "Si", "Ge", "Ge", "Ge", "Ge", "Ge", "Ge", "Ge", "Ca", "Ca", "Ca", "Ca", "Ge", "Ge", "Ge", "Ge", "Ge", "Ge", "Ge", "Ge", "Ca", "Ca", "Ca", "Ca"], "cartesian_positions_angstrom": [[-1.537, 0.875, -15.497], [-2.359, 4.89, -15.442], [-5.357, 2.255, -15.46], [-4.602, -1.814, -15.428], [-6.16, 0.009, -14.57], [-2.329, -1.276, -14.377], [-3.022, 2.646, -14.393], [-5.418, -4.055, -14.387], [-4.613, 4.434, -12.354], [-6.046, -1.871, -12.134], [-1.674, 6.169, -12.133], [-4.587, 1.021, -12.133], [-1.54, 0.885, -12.12], [-6.152, -0.002, -10.474], [-3.086, 0.038, -10.424], [-1.501, 2.652, -10.426], [-1.569, 7.961, -10.424], [-3.105, 5.304, -10.402], [-4.582, -2.679, -10.403], [-4.62, 2.696, -10.403], [-4.582, -0.896, -9.79], [-1.56, 4.414, -9.791], [-6.163, 1.805, -9.791], [-3.068, 1.827, -9.769], [-1.589, -0.908, -9.767], [-6.111, -3.589, -9.77], [-4.614, 4.437, -9.694], [-4.616, -0.884, -7.883], [-6.156, 1.771, -7.883], [-1.535, 4.437, -7.883], [-1.549, -0.89, -7.868], [-3.073, 1.784, -7.868], [-6.148, -3.56, -7.869], [-4.616, 4.439, -7.826], [-1.542, 6.213, -7.258], [-6.15, -1.777, -7.259], [-4.616, 0.89, -7.259], [-1.54, 0.887, -7.251], [-3.083, -1.77, -7.236], [-3.069, 3.553, -7.236], [-6.156, 3.542, -7.237], [-1.539, 0.888, -5.348], [-3.073, 3.552, -5.34], [-6.152, -1.776, -5.352], [-1.54, 6.214, -5.352], [-3.08, -1.773, -5.34], [-4.615, 0.889, -5.352], [-6.154, 3.547, -5.34], [-6.153, -3.552, -4.732], [-1.536, 4.44, -4.731], [-4.616, -0.886, -4.731], [-6.154, 1.773, -4.731], [-1.538, -0.888, -4.732], [-3.076, 1.775, -4.732], [-4.615, 4.439, -4.73], [-6.152, -3.552, -2.836], [-1.538, 4.44, -2.836], [-4.614, -0.888, -2.836], [-6.152, 1.776, -2.836], [-1.538, -0.888, -2.836], [-3.076, 1.776, -2.836], [-4.614, 4.44, -2.836], [-4.614, -2.664, -2.205], [-6.152, 0.0, -2.205], [-3.076, 0.0, -2.205], [-4.614, 2.664, -2.205], [0.0, 0.0, -2.205], [-1.538, 2.664, -2.205], [-3.076, 5.327, -2.205], [-4.614, -2.664, -0.312], [-6.152, 0.0, -0.312], [-3.076, 0.0, -0.312], [-4.614, 2.664, -0.312], [0.0, 0.0, -0.312], [-1.538, 2.664, -0.312], [-3.076, 5.327, -0.312], [-6.152, -3.552, 0.312], [-1.538, 4.44, 0.312], [-4.614, -0.888, 0.312], [-6.152, 1.776, 0.312], [-1.538, -0.888, 0.312], [-3.076, 1.776, 0.312], [-4.614, 4.44, 0.312], [-6.152, -3.552, 2.199], [-1.538, 4.44, 2.199], [-4.614, -0.888, 2.199], [-6.152, 1.776, 2.199], [-1.538, -0.888, 2.199], [-3.076, 1.776, 2.199], [-4.614, 4.44, 2.199], [-1.538, 0.888, 2.83], [-3.076, 3.552, 2.83], [-6.152, -1.776, 2.83], [-1.538, 6.215, 2.83], [-3.076, -1.776, 2.83], [-4.614, 0.888, 2.83], [-6.152, 3.552, 2.83], [-1.538, 0.884, 4.731], [-3.071, 3.548, 4.735], [-6.15, -1.774, 4.73], [-1.536, 6.217, 4.736], [-3.077, -1.779, 4.735], [-4.611, 0.886, 4.734], [-6.148, 3.549, 4.73], [-6.15, -3.553, 5.332], [-1.535, 4.442, 5.346], [-4.614, -0.887, 5.349], [-6.145, 1.776, 5.349], [-1.54, -0.891, 5.346], [-3.074, 1.77, 5.35], [-4.608, 4.434, 5.345], [-1.542, -0.895, 7.245], [-4.603, 4.433, 7.243], [-1.534, 4.444, 7.247], [-3.07, 1.766, 7.258], [-6.14, 1.78, 7.253], [-4.618, -0.887, 7.255], [-6.148, -3.554, 7.216], [-4.61, -2.677, 7.842], [-1.541, 7.994, 7.839], [-1.524, 2.664, 7.849], [-4.598, 2.667, 7.885], [-6.157, 0.008, 7.881], [-3.076, -0.014, 7.883], [-3.072, 5.324, 7.878], [-4.613, -2.677, 9.726], [-1.544, 7.997, 9.722], [-1.518, 2.664, 9.739], [-4.58, 2.676, 9.822], [-6.171, 0.025, 9.813], [-3.082, -0.03, 9.819], [-3.072, 5.325, 9.798], [-6.141, -3.558, 10.361], [-3.026, 1.759, 10.388], [-6.158, 1.831, 10.386], [-4.656, -0.921, 10.378], [-1.55, 4.416, 10.419], [-4.626, 4.475, 10.423], [-1.503, -0.891, 10.414], [-6.387, 2.542, 12.684], [-5.151, -1.416, 12.681], [-2.396, 1.606, 12.707], [-1.589, 4.088, 12.872], [-4.907, 4.711, 12.88], [-1.189, -0.765, 12.864], [-4.642, 0.922, 13.576], [-6.165, -3.566, 14.79], [-7.014, 0.527, 15.153], [-3.107, -0.98, 15.138], [-3.739, 3.194, 15.144], [-1.502, 3.554, 17.174], [-4.619, 0.902, 17.25], [-0.791, -0.407, 17.173], [-3.87, -3.123, 17.173], [-3.097, -0.883, 18.274], [-6.15, -3.542, 18.249], [-3.833, 3.12, 18.276], [-6.922, 0.461, 18.279], [-1.55, 3.538, 20.353], [-4.619, 0.898, 20.405], [-0.78, -0.438, 20.325], [-3.844, -3.128, 20.35]]}}], "notes_on_the_results": {"notes": ["the chemical potentials given are in the middle of the range that the two crystals allow; the search could add or remove atoms at those, as if from a reservoir, and the interface energy includes what that gained; had the two crystals been their only source, with pure elements left over, the same cells would give about 1.7 J/m², or less if those elements reacted in turn"]}, "run_times": ["structure search with the learned potential PET-MAD (162 atoms): 896 s on 16 vCPUs (AMD EPYC).", "r²SCAN relaxation in our DFT code (162 atoms): 93 s on 16 vCPUs (Intel Xeon).", "r²SCAN single point in our DFT code (162 atoms): 362 s on 16 vCPUs (Intel Xeon)."]}